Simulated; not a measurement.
{"formula": "ScSI", "space_group": "Pmmn", "property": "relaxed structure and ground state", "method": {"name": "MS2", "program": "VASP 6.6.1", "in_general": "The crystal is relaxed with density functional theory in VASP, a plane-wave PAW code, using MS2, a meta-GGA functional, with spin. DFT starts from a learned potential's guess (PET-MAD or PET-OMat) where that lies near the starting structure, and from the starting structure too where the guess goes far. A few collinear magnetic orders are tried wherever a moment survives, and the relaxation keeps the starting symmetry unless such an order lowers it. All this is at 0 K, for perfectly ordered crystals, without zero-point energy, spin–orbit coupling, a Hubbard U or long-range dispersion forces. VASP gives the energies, forces and stresses, and our own optimiser moves the atoms and the cell, with the stress corrected for the finite cutoff. In our tests, runs on one structure settled in states up to 0.17 eV per atom apart, and volumes were up to 8% too small.", "caveats": ["Spin–orbit coupling, which is left out, may narrow this gap. In our tests on 207 iodides, pooled over methods from PBE and r²SCAN to hybrids and G₀W₀, it took 0.2 eV off the gap in the median, and up to 0.5."]}, "values": {"volume_Å3_per_atom": 31.57, "density_g_per_cm3": 3.57, "formation_energy_eV_per_atom": -1.774, "band_gap_eV": 2.18, "least_direct_gap_eV": 2.22, "magnetic_order": "none"}, "structure": {"origin_choice": 2, "cell": {"a": 3.915, "b": 5.085, "c": 9.517}, "sites": [["Sc", "2a", 0.25, 0.25, 0.1067], ["S", "2b", 0.25, 0.75, 0.0702], ["I", "2b", 0.25, 0.75, 0.6707]], "relaxed_in": "MS2", "starting_structure": "a calculated one, made by putting other elements into a structure from the Materials Project or the Crystallography Open Database and relaxing it with the learned potential PET-OMat", "before_relaxation": {"space_group": "Pmmn", "origin_choice": 2, "cell": {"a": 3.927, "b": 5.105, "c": 10.147}, "sites": [["Sc", "2a", 0.25, 0.25, 0.0992], ["S", "2b", 0.25, 0.75, 0.0671], ["I", "2b", 0.25, 0.75, 0.6909]]}}, "notes_on_the_results": {"notes": ["Relaxed ScSI: space group Pmmn, 6 atoms in the primitive cell, 31.57 Å³ per atom, 3.57 g/cm³", "Neighbours: Sc has 4 S (2 at 2.57 and 2 at 2.58 Å) and 2 I at 2.88 Å [ScS₄I₂ octahedron, angles 85 to 99°]. S has 4 Sc (2 at 2.57 and 2 at 2.58 Å). I has 2 Sc at 2.88 Å (85° apart). The shortest Sc–Sc distance is 3.80 Å.", "The strongest bonds, judged by their lengths, form layers, and the shortest contact between those is I–I at 4.57 Å.", "DFT ends in this structure both from the starting structure and from a learned potential's guess.", "Formation energy: −1.774 eV per atom, from hcp Sc (space group P6_3/mmc, ferromagnetic in MS2, unlike the real metal), orthorhombic S₈ (space group Fddd) and solid I₂ (space group Cmce).", "Magnetism: no moments survive from a start with parallel spins.", "Band gap (MS2): 2.18 eV, indirect, from Γ to a point near k = (0.19, 0, 0.5). The least direct gap is 2.22 eV, at Γ. Spin–orbit coupling, which is left out, may narrow this gap. In our tests on 207 iodides, pooled over methods from PBE and r²SCAN to hybrids and G₀W₀, it took 0.2 eV off the gap in the median, and up to 0.5. Here k is in the reciprocal axes of the conventional cell."]}, "run_times": {"this_calculation": ["VASP, MS2 single point, 2 runs (6 atoms, 24 k-points, spin-polarised, light settings): 95 s to 1.8 min each on 4 vCPUs (AMD EPYC).", "The learned potential PET-OMat, finite-difference Hessian to precondition DFT's relaxation, 3 runs (6 atoms): 9 to 11 s each on 4 vCPUs (AMD EPYC), summing to 30 s.", "VASP, MS2 relaxation, 3 runs (6 atoms): from 3.3 min (18 k-points, 5 steps) to 5.2 min (96 k-points, 3 steps) on 4 vCPUs (AMD EPYC), summing to 13 min.", "VASP, MS2 single point with band energies (6 atoms, 48 k-points, bands at 157 k-points): 8.5 min on 4 vCPUs (AMD EPYC).", "Together these used 1.7 vCPU-hours."]}}